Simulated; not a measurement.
{"step": "Mo(OH)* + H* → Mo* + H2O*", "face": "tetragonal MoSi₂(110)", "about": "Part of a network of reactions for the thermal atomic layer deposition of MoSi2 on itself. The slab was cut from the crystal at rev-vdW-DF2's lattice (a = 3.215, c = 7.867 Å), and is 6.8 Å thick, with its lowest 50% of atoms held and Mo and Si outermost. In rev-vdW-DF2 its surface energy is 8% above that of the lowest face that was tried, (112), at chemical potentials midway between those of the film's equilibria with its two neighbouring solids. In rev-vdW-DF2's tests of this slab with Cl, CO and an adatom, a finer k-mesh than the energies' moved an energy of adsorption by up to 0.005 eV (0.2%), a wider cell (where the site was the same) by 0.007 eV (0.3%), and more held layers by 0.04 eV (2.1%), where the percentages are of those energies' mean size. The film is taken to be this form of the crystal, though it may grow in another, or be amorphous.", "method": "Plane-wave PAW DFT in our DFT code. rev-vdW-DF2 made the structures and vibrations, from starts that learned potentials proposed, and r²SCAN+rVV10, optB88-vdW and RPBE are single points on those structures. optB88-vdW is close kin to rev-vdW-DF2, so their agreement shows little, and RPBE has no dispersion, so it binds large fragments too weakly. A star marks what is adsorbed. Each fragment is alone in its cell on a clean face, where a film that grows is crowded and rough. Energies are electronic, with no zero-point energy unless they say so. The slab is Mo28Si56, with its lowest 42 atoms held, in a cell of 1.25 nm² by 22.5 Å, with a dipole correction. Its k-mesh is 2×2 shifted for structures and 3×3 for energies, which are extrapolated from a Gaussian smearing of 0.2 eV. Each energy had a search for lower electronic states. rev-vdW-DF2's also tested for a magnet, and the other methods have spin only where it found one. Wavenumbers are with the slab held still, so by the reduced mass the stretch of a bond to one of its atoms is too low, by up to about half where that atom is much the lighter. Reactants and products are each at their lowest found, and apart, from runs that aren't among those timed here. Atoms count as bonded within 1.22 times the sum of their covalent radii plus 0.1 Å, and hollows of different stacking aren't told apart.", "search": "The learned potential PET-MAD began 18 scans and 40 guesses with the bonds half made, and refined the lowest, which it also tried at 24 other places. Another learned potential climbed from 32 copies of the lowest tops. DFT tried 4 of the lowest paths, and a lower one may exist. Moves between sites and conformers are taken to be faster than the step. One calculator jumped between all these structures, which is the likely cause of any warning on its trajectory's energy.", "known_errors": ["Against 15 barriers of small molecules on Ru, Rh, Ir and NiAl, derived from measurements (three are those of functionals that match molecular beams, one of them RPBE), the mean absolute error was 0.41 eV (46% of the mean size) in rev-vdW-DF2, 0.50 (55%) in r²SCAN+rVV10, 0.35 (39%) in optB88-vdW and 0.16 (18%) in RPBE. On average rev-vdW-DF2 put the 7 from the gas 0.56 eV (77%) too low, the 5 splittings on the surface 0.29 eV (31%) too low and the 3 recombinations 0.28 eV (22%) too high. In rev-vdW-DF2, 29 differences between them of over 0.2 eV (0.87 on average) were 58% off, and 86% had the right sign. So rev-vdW-DF2 missed our pass mark (0.2 eV and 25%, with differences under 50% off and 85% right in sign). RPBE met it. Trends between faces are barely tested. No measured case had a halogen, a precursor or a large ligand, or was on Mo or a silicide.", "In all 26 whole reactions that were checked against tabulated enthalpies (of metal halides, carbonyls and RuO₄), all four methods put the way from the gaseous precursor to the film too far uphill, by a mean 1.6 to 1.9 eV a molecule (47% to 57% of the mean size). Their spread doesn't show this error, and how it's shared among the steps is unknown.", "A random 162 steps were searched again on PET-MAD alone, about three times as hard and from another seed. In rev-vdW-DF2 its top was over 0.1 eV lower (about 14% of a typical barrier) in 24, and that much higher in 11. Only 10 of the lower ones were converged saddles that lead to the products, and those were at most 0.5 eV lower.", "As a test of the program alone, VASP made r²SCAN+rVV10 single points on the same structures for 1099 steps of smaller fragments without spin. Its barriers differed from our DFT code's by a mean 0.004 eV (0.6% of their mean size), and by at most 0.03."], "outcome": "The top is a saddle that was converged on DFT's forces, with a negative curvature along its mode. DFT relaxations from its two sides gave the structures before and after it. Those could stop at 0.05 eV/Å, so either may be a shelf and no true minimum. It's the highest point of a path of several stages, not all of which DFT followed.", "top_above_the_reactants_eV": {"rev-vdW-DF2": 1.46, "r²SCAN+rVV10": 1.55, "optB88-vdW": 1.48, "RPBE": 1.57, "range": "0.11 eV, 7% of their mean size (0.09 eV without RPBE)"}, "reaction_energy_eV": {"rev-vdW-DF2": 1.0, "r²SCAN+rVV10": 1.01, "optB88-vdW": 1.05, "RPBE": 1.08, "range": "0.08 eV, 8% of their mean size (0.05 eV without RPBE)", "signs": "agree"}, "rates": {"about": "By transition-state theory, at kT/h over the highest in free energy of the top and the two sides, with no tunnelling, diffusion or count of equivalent paths. Where two fragments meet, a constant is per site, and is to be multiplied by both coverages. The adsorbate's atoms vibrate harmonically on a rigid slab, with imaginary modes and those under 50 cm⁻¹ raised to that, which understates the entropy of what is loosely bound.", "°C": [200, 300, 400], "forward": {"rev-vdW-DF2_zero_point_change_to_the_top_eV": -0.04, "rev-vdW-DF2_prefactor_over_the_top_at_300_°C_per_s": "1.8e+12", "log10_rate_constant_per_s": {"rev-vdW-DF2": [-2.9, -0.2, 1.6], "r²SCAN+rVV10": [-3.9, -1.1, 0.9], "optB88-vdW": [-3.1, -0.4, 1.5], "RPBE": [-4.1, -1.2, 0.8], "range": [1.2, 1.0, 0.8], "range_without_RPBE": [1.0, 0.9, 0.7]}}, "backward": {"rev-vdW-DF2_zero_point_change_to_the_top_eV": -0.21, "rev-vdW-DF2_prefactor_over_the_top_at_300_°C_per_s": "1.8e+12", "log10_rate_constant_per_s": {"rev-vdW-DF2": [9.5, 10.0, 10.4], "r²SCAN+rVV10": [8.7, 9.3, 9.8], "optB88-vdW": [9.8, 10.3, 10.6], "RPBE": [9.2, 9.7, 10.2], "range": [1.1, 1.0, 0.8], "range_without_RPBE": [1.1, 1.0, 0.8]}}}, "in_rev-vdW-DF2": {"apart": {"Mo(OH)*": "Mo to 1 Mo and 2 Si", "H*": "H to 1 Mo", "Mo*": "Mo to 2 Mo and 2 Si", "H2O*": "O to 1 Mo"}, "along_the_path": {"before": {"eV_against_the_top_on_the_structures_mesh": -1.28, "parting_Mo1–O2_Å": 1.91, "forming_O2–H4_Å": 3.83, "bonded": "Mo to 2 Mo and 2 Si; H to 1 Mo and 1 Si"}, "top": {"eV_against_the_top_on_the_structures_mesh": 0.0, "parting_Mo1–O2_Å": 2.09, "forming_O2–H4_Å": 1.38, "bonded": "Mo to 2 Mo and 2 Si"}, "after": {"eV_against_the_top_on_the_structures_mesh": -0.83, "parting_Mo1–O2_Å": 2.25, "forming_O2–H4_Å": 0.98, "bonded": "Mo to 2 Mo and 2 Si"}}, "at_the_top": {"bonds_to_the_slab_Å": {"Mo1–Si(s)": [2.3, 2.4], "Mo1–Mo(s)": [2.43, 3.33]}, "own_bonds_Å": {"Mo1–O2": 2.09, "O2–H3": 0.98}, "bader_charge_e": -0.22, "bader_charges_e": {"Mo1": 0.28, "O2": -1.12, "H3": 0.55, "H4": 0.08}, "work_function_eV": {"clean": 4.45, "with_it": 4.23}, "d_band_centre_of_the_bonded_atoms_when_clean_eV": -0.11, "largest_move_of_a_slab_atom_Å": 0.58, "wavenumbers_cm-1": "1314i 81 130 163 222 234 264 474 524 716 1001 3630", "structure_Å": "Mo1 0.00 0.00 1.71; O2 -0.94 1.52 2.79; H3 -1.60 1.49 3.50; H4 -1.40 2.16 1.66; Si(s) 0.32 1.32 -0.16; Si(s) 1.25 -1.66 0.51; Mo(s) -1.42 -0.89 -0.05; Mo(s) 2.76 0.59 -0.07"}}, "run_times": ["a search for a fragment's poses with the learned potential PET-MAD (87 atoms): 218 s on 16 vCPUs (Intel Xeon).", "a search for a step's saddles with the learned potential PET-MAD (88 atoms): 2,589 s on 16 vCPUs (Intel Xeon).", "rev-vdW-DF2 search for a saddle and its ends in our DFT code, with the learned potential PET-MAD choosing the steps, 2 runs (88 atoms): 620 to 2,687 s each on 16 vCPUs (AMD EPYC, Intel Xeon).", "rev-vdW-DF2 relaxation of a slab in our DFT code (84 atoms): 23 s on 16 vCPUs (AMD EPYC).", "rev-vdW-DF2 single point on a slab in our DFT code, with a search for lower electronic states, 3 runs (84 to 88 atoms): 35 to 324 s each on 16 vCPUs (AMD EPYC, Intel Xeon).", "r²SCAN+rVV10 single point on a slab in our DFT code, with a search for lower electronic states, 2 runs (84 to 88 atoms): 191 to 251 s each on 16 vCPUs (AMD EPYC, Intel Xeon).", "optB88-vdW single point on a slab in our DFT code, with a search for lower electronic states, 2 runs (84 to 88 atoms): 63 to 103 s each on 16 vCPUs (Intel Xeon).", "RPBE single point on a slab in our DFT code, with a search for lower electronic states, 2 runs (84 to 88 atoms): 70 to 101 s each on 16 vCPUs (Intel Xeon).", "searches for saddles and their ends with a learned potential, and not DFT (88 atoms): 19 s on one shared H100.", "rev-vdW-DF2 force constants of an adsorbate by finite differences in our DFT code (88 atoms): 1,163 s on 16 vCPUs (Intel Xeon)."]}